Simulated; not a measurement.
{"formula": "Rb2Ce2S5", "space_group": "Cmce", "property": "spin–orbit splittings at the band edges", "method": {"name": "r²SCAN with spin–orbit coupling", "program": "dft", "known_error": "In our tests on 11 semiconductors with no atom heavier than tellurium, r²SCAN's split-off energies were typically 5% under the measured ones (in Carrier and Wei, arXiv:cond-mat/0403409), while its gaps are usually too narrow, and its spin splittings have had only one test against measurement (Sakano et al., arXiv:1205.3005)."}, "notes": ["The bands, and so the gap, were made self-consistent with spin–orbit coupling, with no atom moved.", "The crystal has an inversion, which with time reversal keeps every level twofold, so no band's spins are split.", "Coordinates of k are in the reciprocal axes of the conventional cell.", "The remaining notes are on the crystal's structure and ground state.", "r²SCAN leaves the 4f electron of trivalent Ce at the Fermi level, which can make an insulator a metal. A partly filled 4f shell has several states in r²SCAN, and a calculation can end in one that is up to 0.1 eV per atom above the lowest."], "caution": "The crystal's structure or ground state is in some doubt; see the notes after the results.", "structure": {"cell": {"a": 15.874, "b": 7.718, "c": 7.724}, "sites": [["Rb", "8d", 0.2073, 0, 0], ["Ce", "8f", 0, 0.1657, 0.3347], ["S", "4a", 0, 0, 0], ["S", "16g", 0.1086, 0.1444, 0.6442]], "relaxed_in": "r²SCAN+rVV10", "starting_structure": "a calculated one from the Alexandria database"}, "values": {"r²SCAN_gap_without_the_coupling_eV": 0.72, "r²SCAN_gap_with_the_coupling_eV": 0.59, "valence_top_at": "Γ", "conduction_bottom_at": "zone-boundary point k = (1, 0, 0)", "valence_spin_splitting_meV": 0, "valence_spin_splitting_coefficient_α_eV_Å": 0, "conduction_spin_splitting_meV": 0, "conduction_spin_splitting_coefficient_α_eV_Å": 0}, "ground_state": {"method": "r²SCAN+rVV10", "program": "dft", "energy_above_hull_meV_per_atom": 34, "magnetic_order": "none"}, "notes_on_the_results": {"notes": ["Without the coupling, the valence edge at Γ has three levels within 25 meV. With it, the second pair of levels there lies 59 meV lower than the first, and the third 102 meV lower. The closest fit to one threefold level has a split-off energy of 71 meV. That doesn't count as a value, since the fit misses one of the levels by 23 meV.", "Without the coupling, the conduction edge at the zone-boundary point k = (1, 0, 0) has three levels within 85 meV. With it, the second pair of levels there lies 85 meV higher than the first, and the third 115 meV higher. The closest fit to one threefold level has a split-off energy of 68 meV. That doesn't count as a value, since they may be unrelated f levels of Ce.", "The remaining notes are on the crystal's structure and ground state.", "At its size, the gap in r²SCAN+rVV10 is typically 20 to 40% too narrow, by our tests, and can be under half the real one.", "Its Ce comes out tetravalent, with no moment, which is doubtful in a compound without N, O, F or Cl: in our tests Ce was trivalent in all 30 such compounds that had a gap and a measured structure, though most of their formulas ask for that. So the real crystal, if it exists, may have moments on Ce, and then a narrower gap or none, whatever the method's usual error."]}, "run_times": {"this_property": ["r²SCAN single point, 2 runs (18 atoms): 15 s (3×3×3 k-mesh) and 59 s (90 k-points) on 4 vCPUs.", "r²SCAN single point with band energies (18 atoms, 48 k-points, bands at 77 k-points): 4 s on one H100 GPU.", "r²SCAN single point with band energies (18 atoms, 48 k-points, bands at 9 k-points): 9 s on 16 vCPUs (AMD EPYC).", "r²SCAN+SOC single point with band energies (18 atoms, 36 k-points, with a search for the band edges over many further k-points): 25 s on 16 vCPUs (Intel Xeon).", "Together these used 14 vCPU-minutes and 4 s of an H100."]}}